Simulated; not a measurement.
{"formula": "MgAgSb", "space_group": "I-4c2", "property": "point defect", "of": {"defect": "Cr on Mg's site"}, "method": {"name": "r²SCAN supercell at one k-point, searched from several starting structures in PBEsol, corrected for its size, and set against HSE06's band edges", "program": "VASP 6.6.1, with our DFT code for the band edges and the permittivity, and pydefect 0.10.1 for the correction", "known_error": "Twenty-nine levels of Ti to Cu, nearly all in tetrahedral semiconductors, were 0.2 eV from measured ones on average, but both in gaps of over 3.5 eV were 0.8 too high; formation energies were 0.5 eV off for Schottky and Frenkel pairs, nearly all in halides, and a like calculation of neutral oxygen vacancies was 0.8 eV off."}, "notes": ["Charges from +4 to −2 were calculated, in a supercell of 96 atoms whose images lie 13.0 Å apart. There, at one mean-value k-point, away from Γ, VASP relaxed 40 defect structures with PBEsol, and then, with r²SCAN, the best at each charge that the defect held. A relaxation stops, often at its first step in the second functional, once it is predicted to gain under 4 meV more in the first or 8 meV in the second, and that gain is counted. One that runs out of steps may have up to 50 meV left. The size correction (after Kumagai and Oba) uses a static permittivity of 31 to 32 by axis."], "caution": "Some of these results are doubtful; see the notes after them.", "values": {"host_band_gap_eV": 0.3, "stable_charges": [0], "further_charges_may_be_stable": true, "transition_levels": [], "formation_energy_with_fermi_level_at_valence_band_top_eV": {"+1": 0.93, "0": 0.69}, "formation_energy_with_fermi_level_in_mid_gap_eV": 0.69, "growth_for_these_energies": {"favours_the_defect": "most", "chemical_potentials_from_elements_at_0_K_eV": {"Cr": -0.29, "Mg": -0.86}, "in_equilibrium_with": ["the phases into which the crystal would decompose, in its place", "elemental Sb", "solid Mg₃Sb₂ from the Materials Project", "solid CrSb from the Materials Project"]}, "unpaired_electrons": {"0": 4}}, "structure": {"cell": {"a": 9.221, "c": 12.653}, "sites": [["Mg", "16i", 0.0276, 0.2809, 0.1133], ["Ag", "4a", 0, 0, 0.25], ["Ag", "4b", 0, 0, 0], ["Ag", "8e", 0.2801, 0.2801, 0.25], ["Sb", "16i", 0.0267, 0.2661, 0.3832]], "relaxed_in": "r²SCAN", "starting_structure": "a measured one from the Crystallography Open Database"}, "ground_state": {"method": "r²SCAN", "program": "our DFT code", "energy_above_hull_meV_per_atom": 23, "magnetic_order": "none"}, "notes_on_the_results": {"notes": ["Aligned by the mean electrostatic potential, HSE06's valence-band top lies 0.17 eV below r²SCAN's, and its conduction-band bottom 0.10 eV below r²SCAN's, whose gap is 0.22 eV with the supercell's settings. These values leave out spin–orbit coupling, which hardly changes the ground state's gap. Unless it is said below, a deep level stays put while those edges move, so its depth changes by that edge's shift.", "The defect is neutral at every Fermi level, with no level in the gap. No positive state was found to be stable in the gap (though the crossing (+1/0) lies only 0.24 eV inside the valence band).", "At a charge of 0, with four unpaired electrons and 91% of the atoms' spin on one Cr, it has 5 Sb at 2.90 to 3.32 Å and 4 Ag at 2.94 to 3.11 Å, where Mg had 4 Ag at 2.90 to 3.12 Å and 5 Sb at 2.96 to 3.42 Å.", "These energies put the crystal 23 meV per atom above its competing phases of other formulas, which is within the functional's error, so it is taken as level with them, which narrows the chemical potentials' range or fixes them.", "Where Cr has a partly filled d or f shell, its levels are less sure, since r²SCAN misplaces such a shell. At a charge of +1 the defect misses being stable only because an empty level with a wide orbital is taken to move with the valence-band top. If that level is really the defect's own, the defect may turn positive in the gap after all.", "These further numbers aren't settled. A state at a charge of −1 isn't counted, since a carrier is too loosely held for this method to be trusted on its energy. If it is counted, then by r²SCAN's own states, at +4, +2, +1, 0, −1 and −2, (0/−1) lies 0.01 eV below the conduction-band bottom. A carrier in a wide orbital is counted from its band edge there, and moves with it from r²SCAN to HSE06. The energy of so spread an electron depends on the cell. At its one k-point, the perfect crystal's lowest empty level lies 0.32 eV above the conduction-band bottom.", "These numbers aren't settled, and are only for information. With the Fermi level at the valence-band top, the formation energy came out at 3.96 eV at a charge of +4.", "With the Fermi level at the valence-band top, the formation energy is 3.33 eV at a charge of +2 and 4.77 eV at −2. By these runs those charges are never stable, and in a larger cell the defect may not keep them.", "At a charge of +1, where it isn't stable, the last carriers may be the band's own, which only so small a cell holds near the defect. Only the nearest neighbours are listed, so longer bonds may be left out.", "Another form of this crystal is 3 meV per atom lower, so this one may be unstable to a distortion that this supercell can't hold.", "The remaining notes are on the crystal's structure and ground state.", "In r²SCAN, a gap as narrow as this crystal's is often half the real one, or less."]}, "run_times": {"this_property": ["Our DFT code, r²SCAN single point (24 atoms, 16 k-points): 24 s on 4 vCPUs (Intel Xeon).", "Our DFT code, HSE06 single point with band energies, 3 runs (24 atoms, 3×3×3 k-mesh): from 3.2 min (bands at 4 k-points) to 5.4 min (bands at 10 k-points) on 32 vCPUs (Intel Xeon), summing to 14 min.", "Our DFT code, r²SCAN single point with band energies (24 atoms, 75 k-points, bands at 4 k-points): 71 s on 4 vCPUs (Intel Xeon).", "Our DFT code, r²SCAN DFPT Γ-point phonons, permittivity and Born charges with their ground state (24 atoms, 75 k-points, 8×8×8 k-mesh for the density and further k-points of its own for the field's response): 21 min on 16 vCPUs (Intel Xeon).", "pydefect, finite-size charge corrections, 41 runs: 1 to 3 s each on 4 vCPUs, summing to 97 s.", "Its runs, timed or not, include those on the perfect crystal, and any on an element, but not those behind its hull of competing phases."]}}